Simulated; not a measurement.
{"formula": "Ag3AsO4", "space_group": "P-43n", "property": "elastic stiffness", "method": {"name": "r²SCAN, from the stresses under small strains with the atoms relaxed, at 0 K", "program": "dft", "known_error": "In our tests of r²SCAN on semiconductors and insulators without moments, the bulk modulus was typically 6% from the measured one (167 crystals), and the shear modulus 4%, mostly too high (57)."}, "notes": ["The remaining notes are on the crystal's structure and ground state.", "A real form can lie above another if it is made at high pressure or temperature. DFT can also misrank two forms, as r²SCAN puts rutile above anatase, and hcp Co above bcc.", "r²SCAN puts Cu's and Ag's filled d levels too high, so such a compound's gap is typically 0.8 to 1.5 eV too narrow, and can close."], "caution": "Some of these results are doubtful; see the notes after them.", "values": {"bulk_modulus_GPa": null, "shear_modulus_GPa": null, "young_modulus_GPa": null, "poisson_ratio": null, "elastically_stable": null, "elastic_constants_GPa": null, "density_g_per_cm3": 6.64}, "measured": ["Measured: density 6.657 g/cm³.", "Measured: density 6.657 g/cm³ (298 K).", "Measured: density 6.66 g/cm³ (298 K)."], "structure": {"cell": {"a": 6.139}, "sites": [["Ag", "6c", 0.25, 0.5, 0], ["As", "2a", 0, 0, 0], ["O", "8e", 0.1601, 0.1601, 0.1601]], "relaxed_in": "r²SCAN", "starting_structure": "a calculated one from the Materials Project"}, "ground_state": {"method": "r²SCAN", "program": "dft", "energy_above_hull_meV_per_atom": 9, "magnetic_order": "none"}, "notes_on_the_results": {"notes": ["Two cells with opposite strains lie on average 0.57 meV per atom lower than they would if their stress were linear in the strain, so the stresses give no reliable elastic constants. That happens where a strain of 1 to 3% tips the atoms towards another arrangement.", "A linear fit to the stresses all the same gives, in GPa, C₁₁ = 109, C₁₂ = 70.4, C₄₄ = 9.6 (atoms relaxed under strains of about 2%). Hill's mean of those gives a bulk modulus of 83.4 GPa and a shear modulus of 12.8 GPa. These numbers may be far off, and don't count as results.", "The remaining notes are on the crystal's structure and ground state.", "The crystal lies 9 meV per atom above another structure of this formula, one built by analogy with a form of Ag₃VO₄, in space group C2/c."]}, "run_times": {"this_property": ["r²SCAN relaxation in a fixed cell for the elastic constants, 3 runs (16 atoms, 10×10×10 k-mesh): from 60 s (2 steps) to 13 min (9 steps) on 16 vCPUs (Intel Xeon), summing to 25 min.", "r²SCAN single point for the elastic constants (16 atoms, 10×10×10 k-mesh): 23 s on 16 vCPUs (Intel Xeon).", "Together these used 6.9 vCPU-hours."]}}